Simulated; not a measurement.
{"formula": "Ga2TeS2", "space_group": "Cc", "property": "point defect", "of": {"defect": "F on Te's site"}, "method": {"name": "HSE06 supercell at one k-point, with the atoms held where r²SCAN+rVV10 left them after a search in PBEsol, and corrected for its size", "program": "VASP 6.6.1, with our DFT code for the band gap and the permittivities, and pydefect 0.10.1 for the correction"}, "notes": ["Charges from +1 to −1 were calculated, in a supercell of 50 atoms whose images lie 10.5 Å apart. There, at one mean-value k-point, away from Γ, VASP relaxed eleven defect structures with PBEsol, and then, with r²SCAN+rVV10, the best at each charge that the defect held. A relaxation stops, often at its first step in the second functional, once it is predicted to gain under 4 meV more in the first or 8 meV in the second, and that gain is counted. One that runs out of steps may have up to 50 meV left. The size correction (after Kumagai and Oba) uses a static permittivity of 9.4 to 14.1 by axis.", "Only the nearest neighbours are listed, so longer bonds may be left out.", "The remaining notes are on the crystal's structure and ground state.", "The gap in r²SCAN+rVV10 is typically 20 to 30% too narrow, by our tests.", "With spin–orbit coupling a gap in r²SCAN+rVV10 is usually too narrow, so it needn't be nearer the real one than the gap without."], "caution": "Some of these results are doubtful; see the notes after them.", "structure": {"cell": {"a": 11.956, "b": 6.483, "c": 7.385, "beta": 119.77}, "sites": [["Ga", "4a", 0, 0.0707, 0], ["Ga", "4a", 0.1481, 0.4065, 0.4809], ["Te", "4a", 0.3529, 0.3598, 0.0979], ["S", "4a", 0.0313, 0.4126, 0.1149], ["S", "4a", 0.1877, 0.0886, 0.6061]], "relaxed_in": "r²SCAN+rVV10", "starting_structure": "a calculated one from the Open Quantum Materials Database"}, "values": {"host_band_gap_eV": 2.53, "stable_charges": [1, -1], "transition_levels": [{"charges": "+1/-1", "above_valence_band_eV": 1.48, "below_conduction_band_eV": 1.04}]}, "ground_state": {"method": "r²SCAN+rVV10", "program": "our DFT code", "energy_above_hull_meV_per_atom": 58, "magnetic_order": "none"}, "notes_on_the_results": {"notes": ["VASP then ran HSE06 on four of the defect's structures and on the perfect cell, with the atoms held. Those are the states that were stable in r²SCAN or might become so, and the hybrid hasn't tested any other charge. The valence-band top is the perfect cell's highest level, moved by r²SCAN's step from its k-point to the true top, and the gap of 2.5 eV is HSE06's by our DFT code. These values leave out spin–orbit coupling, which narrows the ground state's gap by 0.11 eV.", "As the Fermi level rises through the gap, the defect's charge goes from +1 to −1. (+1/−1) lies 1.48 eV above the valence-band top and 1.04 eV below the conduction-band bottom. It takes more than one electron at once (negative U), and there the charge 0 lies 0.57 eV higher.", "Counting from the valence-band top, the study from r²SCAN+rVV10's energies, in the same gap, has (+1/−1) at 1.34 eV.", "At a charge of +1, it has 2 Ga at 1.98 Å, where Te had 3 Ga at 2.60 to 2.63 Å (of which 1 Ga is now 4.13 Å away), and lies 1.1 Å off the site, and one Ga atom has moved 1.1 Å away from the defect's site. At a charge of −1, it has 2 Ga at 1.83 to 2.64 Å, where Te had 3 Ga at 2.60 to 2.63 Å (of which 1 Ga is now 2.96 Å away), and lies 1.1 Å off the site, and one Ga atom has moved 0.8 Å towards the defect's site.", "HSE06 often makes so wide a gap too narrow, by a few tenths of an eV or, in the widest, by over 2 eV, so levels may lie further from one edge or both than is given, and one just inside the true gap may be missed.", "The remaining notes are on the crystal's structure and ground state.", "The crystal lies 58 meV per atom above another structure of this formula, one from the Materials Project in space group I4_1md."], "on_the_method": {"known_error": "Twenty donors' levels were 0.13 eV from measured ones on average, but the eight deeper than 0.1 eV were 0.3 off and the worst 1.2."}}, "run_times": {"this_property": ["Our DFT code, r²SCAN single point, 2 runs (10 atoms): 8 s (36 k-points) and 23 s (180 k-points) on 4 vCPUs (AMD EPYC).", "Our DFT code, r²SCAN single point with band energies (10 atoms, 36 k-points, bands at 90 k-points): 10 s on 16 vCPUs (AMD EPYC).", "Our DFT code, r²SCAN single point with band energies, 3 runs (10 atoms): from 8 s (36 k-points, bands at 5 k-points) to 23 s (100 k-points, bands at 4 k-points) on 4 vCPUs, summing to 42 s.", "Our DFT code, HSE06 single point with band energies (10 atoms, 36 k-points, bands at 1 k-point): 84 s on 16 vCPUs (Intel Xeon).", "Our DFT code, r²SCAN DFPT Γ-point phonons, permittivity and Born charges with their ground state (10 atoms, 60 k-points, further k-points of its own for the field's response): 44 s on 16 vCPUs (AMD EPYC).", "pydefect, finite-size charge corrections, 18 runs: 2 to 4 s each on 4 vCPUs, summing to 48 s.", "Its runs, timed or not, include those on the perfect crystal, and the semilocal search for the defect's structures."]}}